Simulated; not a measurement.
{"formula": "LaOF", "space_group": "P4/nmm", "property": "vacancy", "of": {"defect": "La vacancy", "charge": 0}, "method": {"name": "r²SCAN supercell, relaxed in a fixed cell", "program": "dft", "known_error": "In 25 pure metals the vacancy's energy was 0.3 eV from the measured one on average and up to 1.1 eV off, and five vacancies other than O's in compounds with a gap were 0.2 to 1.1 eV too low; no alloy or metallic compound was checked, and of magnetic compounds only two oxides, whose O vacancies were 0.3 and 0.9 eV too high."}, "notes": ["It is in a supercell of 60 atoms that repeats every 10.8 Å.", "In the compound the chemical potential of La is at most its element's, and wherever it is lower, the vacancy costs less by as much.", "Only the neutral defect was calculated, though in a crystal with a gap a charged one may cost less.", "The remaining notes are on the crystal's structure and ground state.", "The gap in r²SCAN is typically 20 to 30% too narrow, by our tests."], "caution": "Some of these results are doubtful; see the notes after them.", "structure": {"origin_choice": 2, "cell": {"a": 4.076, "c": 5.827}, "sites": [["La", "2c", 0.25, 0.25, 0.2156], ["O", "2a", 0.75, 0.25, 0], ["F", "2b", 0.75, 0.25, 0.5]], "relaxed_in": "r²SCAN", "starting_structure": "a calculated one from the Materials Project"}, "values": {"formation_energy_with_its_atom_put_in_its_element_eV": 13.01, "the_same_with_no_atom_moved_eV": 15.86, "element_as": "double hcp La (space group P6_3/mmc)", "change_of_net_moment_muB": 1.0}, "ground_state": {"method": "r²SCAN", "program": "dft", "energy_above_hull_meV_per_atom": 0, "magnetic_order": "none"}, "notes_on_the_results": {"notes": ["Relaxing moves the nearest atoms: 4 O by between 0.83 Å inwards and 0.24 Å outwards; 4 F by 0.33 Å outwards on average. That counts only the distance from the site, and the whole move is up to 1.27 Å. The distances that shorten by 0.4 Å or more, to under 3.6 Å, are 1 O–O from 2.88 to 1.33 Å, 2 O–O from 4.08 to 3.44 Å and 1 F–O from 4.10 to 3.35 Å.", "The crystal's gap in r²SCAN is 5.05 eV, and the vacancy leaves 1.0 electrons in it, about 0.4 eV above the valence band, and 1.0 empty states in it, about 1.6 eV above the valence band. Further empty levels lie down to about 0.1 eV under the conduction band, and further filled levels lie up to about 0.1 eV above the valence band.", "Many real oxides, nitrides and halides trap a hole on one or two anions beside a cation's vacancy, and a functional without exact exchange tends to spread it. So such a vacancy's empty levels may lie much deeper in the gap, and nothing here shows that it is a shallow acceptor.", "A learned potential (PET-OMat) gave DFT its first guess. It also pushed the atoms around this vacancy to look for other minima, and the lowest that it reached in that way led DFT to the form that counts. Such a search can miss a still lower one. Five further starting structures for DFT had a new bond between two of the vacancy's anions, or one anion moved into the empty site. Those gave no clearly lower form. Also relaxed: the same site from the undistorted crystal, 1.57 eV higher (its largest move is F's 0.34 Å); the same site from a starting structure with bonded anions, 2.92 eV higher (its largest move is F's 1.57 Å and its shortest new contact is F–O at 1.45 Å)."]}, "run_times": {"this_property": ["The learned potential PET-OMat, relaxations of a supercell with a vacancy (59 atoms, 1 defect position): 35 s on 16 vCPUs (AMD EPYC).", "r²SCAN relaxation in a fixed cell, 15 runs (2×2×2 k-mesh): from 16 s (59 atoms, 6 steps) to 84 s (59 atoms, spin-polarised, 10 steps) on 16 vCPUs (AMD EPYC), summing to 13 min.", "r²SCAN single point, 18 runs (59 atoms, spin-polarised): from 23 s (2×2×2 k-mesh) to 1.8 min (3×3×3 k-mesh) on 16 vCPUs (AMD EPYC), summing to 12 min.", "r²SCAN single point, 2 runs (6 atoms): 5 s (80 k-points) and 6 s (270 k-points) on 4 vCPUs (AMD EPYC).", "Together these used 6.7 vCPU-hours.", "Its runs, timed or not, include those on the perfect crystal, but not any shared ones behind its element's energy."]}}